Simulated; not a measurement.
{"formula": "K2LiIrF6", "space_group": "Fm-3m", "property": "relaxed structure and formation energy", "method": {"name": "r²SCAN", "program": "our DFT code", "known_error": "On oxides and halides in our tests, it missed measured formation enthalpies by 0.07 eV per atom and volumes by 1% on average. Its competing phases and elements may have used any of our builds. Put on one zero, their energies agreed within 0.13 meV per atom in nine of ten, but about one magnetic run in fifty ended in another state."}, "notes": ["A learned potential took the relaxation's first steps, and DFT finished it. No distortion of lower symmetry was looked for, except any that an order of spins or orbitals brings, so the crystal may be unstable against one.", "The values with spin–orbit coupling rest on a further run, with no atom moved. All the others leave it out. In our tests on six compounds, our DFT code and VASP differed by 0.01 eV per atom on average in the coupling's effect on the formation energy.", "The hull is built from a list of measured and predicted phases of these elements, in the same method. Most of those were relaxed by a learned potential and then loosely by DFT, which in a few left the potential's cell as it was.", "In our tests the cohesive energies of 22 transition metals missed by 0.4 eV per atom on average, and a compound carries its elements' errors in proportion.", "The formation energy is relative to bcc K, bcc Li, fcc Ir and F₂ molecules.", "Our list of phases has no other structure of this formula, so none was compared.", "The relaxed crystal is itself among the listed phases, one from the Materials Project.", "In our tests on compounds of Rh, Ir, Pd, Pt or Au with oxygen or a halogen, the gap in r²SCAN was typically 30 to 50% narrower than HSE06's, which may itself be too wide.", "With spin–orbit coupling a gap in r²SCAN is usually too narrow, so it needn't be nearer the real one than the gap without."], "structure": {"cell": {"a": 8.062}, "sites": [["K", "8c", 0.25, 0.25, 0.25], ["Li", "4a", 0, 0, 0], ["Ir", "4b", 0.5, 0.5, 0.5], ["F", "24e", 0.2503, 0, 0]], "relaxed_in": "r²SCAN", "before_relaxation": {"source": "a calculated one from the Materials Project", "space_group": "Fm-3m", "cell": {"a": 8.235}, "sites": [["K", "8c", 0.25, 0.25, 0.25], ["Li", "4a", 0, 0, 0], ["Ir", "4b", 0.5, 0.5, 0.5], ["F", "24e", 0.2524, 0, 0]]}}, "values": {"formation_energy_eV_per_atom": -2.57, "energy_above_hull_meV_per_atom": 0, "cohesive_energy_eV_per_atom": 4.14, "band_gap_eV": 2.93, "gap_is_direct": true, "least_direct_gap_eV": 2.93, "density_g_per_cm3": 4.96, "volume_Å3_per_atom": 13.1, "magnetic_order": "none", "formation_energy_with_spin_orbit_eV_per_atom": -2.581, "band_gap_with_spin_orbit_eV": 2.66, "least_direct_gap_with_spin_orbit_eV": 2.66, "dimensions_of_bonding": 3, "is_polar": false, "nearest_neighbours_Å": {"Ir–F": 2.01, "Li–F": 2.02, "K–F": 2.85}, "neighbours": {"K": "12 F at 2.85 Å [KF₁₂ cuboctahedron]", "Li": "6 F at 2.02 Å [LiF₆ octahedron]", "Ir": "6 F at 2.01 Å [IrF₆ octahedron]", "F": "1 Ir at 2.01 Å, 1 Li at 2.02 Å and 4 K at 2.85 Å"}, "shortest_distances_of_other_pairs_Å": {"K–Li": 3.49, "K–Ir": 3.49}, "lowest_mixture_of_other_formulas": [{"formula": "K2IrF6", "space_group": "P-3m1", "share_of_atoms": 0.45, "formation_energy_eV_per_atom": -2.426, "structure_is_from": "the Materials Project"}, {"formula": "K3IrF6", "space_group": "P2_1/c", "share_of_atoms": 0.333, "formation_energy_eV_per_atom": -2.529, "structure_is_by_analogy": true}, {"formula": "LiF", "space_group": "Fm-3m", "share_of_atoms": 0.2, "formation_energy_eV_per_atom": -3.171, "structure_is_from": "the Materials Project"}, {"formula": "Ir", "share_of_atoms": 0.017}], "energy_above_that_mixture_meV_per_atom": -1}, "notes_on_the_results": {"notes": ["Through its 6 F, Li shares corners with 6 Ir. Through its 6 F, Ir shares corners with 6 Li. That count leaves out K.", "No moments survive from a start with parallel spins.", "The band gap is direct, at X. The valence bands are as high at W, to within 0.01 eV."]}, "run_times": {"relaxation_and_ground_state": ["Our DFT code, r²SCAN single point, 3 runs (10 atoms): from 4 s (4×4×4 k-mesh) to 6 s (7×7×7 k-mesh) on 4 vCPUs, summing to 15 s.", "Our DFT code, r²SCAN relaxation (10 atoms, 4×4×4 k-mesh, 5 steps): 8 s on 4 vCPUs (AMD EPYC).", "Our DFT code, r²SCAN single point with band energies, 2 runs (10 atoms, 4×4×4 k-mesh): 5 s (bands at 34 k-points) and 5 s (bands at 19 k-points) on 4 vCPUs (AMD EPYC).", "Our DFT code, r²SCAN+SOC single point with band energies (10 atoms, 4×4×4 k-mesh, bands at 10 k-points): 9 s on 4 vCPUs (AMD EPYC).", "Our DFT code, r²SCAN+SOC single point with band energies (10 atoms, 4×4×4 k-mesh, with a search for the band edges over many further k-points): 4 s on 16 vCPUs (Intel Xeon).", "Together these used 3.9 vCPU-minutes."]}}